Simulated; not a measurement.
{"formula": "In4GeS4", "space_group": "Pa-3", "property": "Seebeck coefficient against doping and temperature", "of": {"carriers": "holes"}, "method": {"name": "Boltzmann equation at a constant relaxation time, on r²SCAN's bands with spin–orbit coupling", "program": "The DFT code and BoltzTraP2 26.3.1", "known_error": "In our only tests with gaps over 1 eV in r²SCAN, on three oxides and TiCoSb, whose gaps reach 2.2 eV, it fell short of all 14 measured coefficients, typically by a third. Our checks add no k-points between the lines that a note describes, so a value can occasionally be off by several times what they show, above all where many bands cross near an edge, as in a supercell."}, "notes": ["Each mass is that of one parabolic band with as many holes and the same conductivity or Seebeck coefficient.", "While one sign of carrier conducts, the coefficient depends on how the relaxation time changes with energy, and not on its length. The second set of values has scattering in proportion to the density of states, which in doped crystals missed measurements by more, nearly always falling short, and sometimes had the wrong sign.", "The highest power factor is sought among the dopings of 10¹⁷ to 10²¹ per cm³ that give the coefficient the carriers' own sign, and leave the Fermi level within 0.5 eV of the gap.", "Doping only moves the Fermi level in the static crystal's bands, which is crude at 10²¹ per cm³. Phonon drag and polarons are left out, and whether the crystal can be so doped or so heated isn't calculated.", "The remaining notes are on the crystal's structure and ground state.", "The gap in r²SCAN is typically 20 to 30% too narrow, by our tests."], "values": {"net_doping_per_cm3": [1e+18, 1e+19, 1e+20, 1e+21], "seebeck_coefficient_microvolt_per_K": {"300 K": [570, 373, 191, 46], "600 K": [664, 466, 271, 88], "900 K": [706, 508, 311, 119]}, "seebeck_coefficient_with_scattering_by_density_of_states_microvolt_per_K": {"300 K": [506, 310, 128, null], "600 K": [600, 402, 210, 43], "900 K": [647, 454, 258, 73]}, "conductivity_over_relaxation_time_1e18_per_ohm_m_s": {"300 K": [0.021, 0.21, 2.0, 16], "600 K": [0.017, 0.17, 1.6, 12], "900 K": [0.013, 0.13, 1.2, 9.6]}, "undoped_seebeck_coefficient_microvolt_per_K": {"900 K": -740}, "undoped_seebeck_coefficient_with_scattering_by_density_of_states_microvolt_per_K": {"900 K": -861}, "undoped_conductivity_over_relaxation_time_1e18_per_ohm_m_s": {"900 K": 0.00038}, "undoped_carriers_of_each_sign_per_cm3": {"900 K": 2600000000000000.0}, "fermi_level_below_the_valence_band_top_eV": {"300 K": [-0.11, -0.04, 0.03, 0.16], "600 K": [-0.28, -0.16, -0.03, 0.14], "900 K": [-0.47, -0.29, -0.11, 0.1]}, "conductivity_mass_in_electron_masses": {"300 K": [1.3, 1.4, 1.4, 1.7], "600 K": [1.7, 1.7, 1.7, 2.3], "900 K": [2.2, 2.2, 2.3, 2.9]}, "seebeck_mass_in_electron_masses": {"300 K": [1.8, 1.8, 1.9, 1.5], "600 K": [1.9, 1.9, 1.9, 1.5], "900 K": [1.7, 1.7, 1.7, 1.5]}, "highest_power_factor_over_relaxation_time_1e10_W_per_m_K2_s": {"300 K": 8.9, "600 K": 15, "900 K": 17}, "doping_at_that_power_factor_per_cm3": {"300 K": 4e+20, "600 K": 3e+20, "900 K": 4e+20}, "seebeck_coefficient_at_that_power_factor_microvolt_per_K": {"300 K": 112, "600 K": 175, "900 K": 188}, "gap_of_these_bands_eV": 1.58}, "structure": {"cell": {"a": 12.304}, "sites": [["In", "8c", 0.2237, 0.2237, 0.2237], ["In", "24d", 0.0355, 0.5603, 0.7256], ["Ge", "8c", 0.1009, 0.1009, 0.1009], ["S", "8c", 0.4234, 0.4234, 0.4234], ["S", "24d", 0.0771, 0.7464, 0.1691]], "relaxed_in": "r²SCAN", "starting_structure": "a measured one from the Crystallography Open Database"}, "ground_state": {"method": "r²SCAN", "program": "dft", "energy_above_hull_meV_per_atom": 0, "magnetic_order": "none"}, "notes_on_the_results": {"notes": ["The bands have a gap of 1.58 eV, against a gap of 1.62 eV without spin–orbit coupling.", "The sums count the calculated bands' states within 1.2 eV of the band edges, with BoltzTraP2's limit on the Fermi function's argument (fd._FD_XMAX) set to 60. For the second set, our script finds the mean squared velocity at each energy in bins of 0.005 meV, on up to eight randomly shifted k-meshes.", "BoltzTraP2 interpolated the bands from 95 k-points that symmetry leaves distinct, and misses further points near the edges by about 4 meV. The crystal's lattice planes lie up to 12.3 Å apart, so each k-point near a band edge was put on a line of 12 across the zone, at right angles to those planes. As a check, the sums were repeated with lines of half as many, with other random shifts. That changes the given tables of Seebeck coefficients and conductivities by 5% or less, with a coefficient's size taken as at least 86 μV/K and at most 500. Any that it changes by over 5%, or doesn't give, is null, as is an axis's coefficient wherever its conductivity is. So is any mass or power factor that rests on one, or itself changes by over 10%, or whose best doping isn't settled.", "The undoped values hang on the gap, and the coefficient above all on the assumption that electrons and holes have the same relaxation time. At 900 K they hold only for a perfect crystal, since a real one's defects can outnumber so few carriers. At 300 and 600 K so few carriers cross the gap that they aren't given."]}, "run_times": {"this_property": ["r²SCAN+SOC single point with band energies, 5 runs (72 atoms, 2×2×2 k-mesh): from 1.8 min (bands at 4 k-points) to 17 min (bands at 35 k-points) on 16 vCPUs (Intel Xeon), summing to 42 min.", "BoltzTraP2, band interpolation and Boltzmann transport, 2 runs (72 atoms, 34 bands): 8 s (71 irreducible k-points) and 9 s (95 irreducible k-points) on 4 vCPUs (AMD EPYC).", "Together these used 11 vCPU-hours."]}}